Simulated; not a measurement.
{"formula": "BaSrPBr", "space_group": "R3m", "property": "refractive index and optical absorption", "method": {"name": "r²SCAN+rVV10 by independent particles, moved to HSE06's gap, without excitons, local fields, phonons or spin–orbit coupling", "program": "dft", "known_error": "In our tests on 54 crystals with direct gaps over 1.2 eV, it missed the refractive index measured below the gap by 3% on average, while Abbe numbers were about a quarter too high, and absorption near the edge was often only half the measured."}, "notes": ["The onsets share the error of HSE06's gap. In our tests on 150 semiconductors to which it gave 1 to 4 eV, HSE06 missed the measured gap by 0.3 eV on average, and was up to about 1 eV too narrow in ionic ones.", "Coordinates of k are in the reciprocal axes of the conventional cell.", "The remaining notes are on the crystal's structure and ground state.", "The gap in r²SCAN+rVV10 is typically 20 to 30% too narrow, by our tests."], "caution": "Some of these results are doubtful; see the notes after them.", "structure": {"cell": {"a": 4.555, "c": 22.714}, "sites": [["Ba", "3a", 0, 0, 0], ["Sr", "3a", 0, 0, 0.475], ["P", "3a", 0, 0, 0.7417], ["Br", "3a", 0, 0, 0.2324]], "relaxed_in": "r²SCAN+rVV10", "starting_structure": "a calculated one from the Open Quantum Materials Database"}, "values": {"refractive_index_at_long_wavelengths": 2.29, "electronic_permittivity": 5.24, "refractive_index_at_589_nm": 2.7, "refractive_index_at_589_nm_by_polarisation": {"across c": 2.77, "along c": 2.56}, "birefringence_at_long_wavelengths": 0.024, "birefringence_at_589_nm": 0.211, "abbe_number": null, "onset_of_direct_absorption_at_1_per_μm_eV": 2.12, "onset_above_band_gap_eV": 0.04, "onset_of_direct_absorption_at_10_per_μm_eV": 2.62, "direct_absorption_at_589_nm_per_μm": 0.67, "efficiency_of_an_ideal_solar_cell_0.5_μm_thick_by_direct_absorption_percent": 19.6}, "ground_state": {"method": "r²SCAN+rVV10", "program": "dft", "energy_above_hull_meV_per_atom": 7, "magnetic_order": "none"}, "notes_on_the_results": {"notes": ["Every transition is moved up by 0.49 eV, which makes the least direct gap 2.10 eV, as in HSE06. The band gap in HSE06 is 2.07 eV, and without phonons nothing is absorbed between the two.", "The transition across r²SCAN+rVV10's least direct gap, at the zone-boundary point k = (0, 0.5, 1), is weak: its Kane energy 2|p|²/m is 0.49 eV, as a mean over polarisations (0.73 across c and 0.00 along c). No transition at that point up to 3.0 eV higher has a mean Kane energy of 1 eV.", "Some polarisation reaches 1 per μm at 2.11 eV, and at 2.26 eV all of them do, a spread of 0.16 eV. By axis, it is first reached at 2.11 eV across c and 2.26 eV along c.", "Up to 9 eV, the mean ε₂, smoothed by 0.1 eV, has 6 peaks, of which the lowest in energy and the most prominent are 4.0 at 3.1 eV, 5.6 at 4.3 eV, 5.5 at 6.0 eV and 5.5 at 6.9 eV.", "Light of 589 nm lies above the direct gap, so the index there is the real part of a complex one, which we haven't tested and which can change fast with the wavelength. The mean index rises by 0.1734 from 656 to 486 nm, for an Abbe number of 9.8, which doesn't count, since the crystal absorbs at or near those wavelengths.", "Sunlight (AM1.5G) offers 13.0 mA/cm² above the band gap of 2.07 eV, of which a film 500 nm thick on a mirror, with no reflection at its front, absorbs 12.1. With only the radiative loss of a perfect absorber with that gap, a film's efficiency would be 19.6%."]}, "run_times": {"this_property": ["HSE06 single point with band energies (4 atoms, 64 k-points, bands at 4 k-points): 12 s on 16 vCPUs (Intel Xeon).", "r²SCAN+rVV10 single point with independent-particle optics (4 atoms, 108 k-points, 50 bands, k·p interpolation between the k-points): 15 s on 4 vCPUs (AMD EPYC).", "r²SCAN+rVV10 single point with independent-particle optics (4 atoms, 108 k-points, 1 k-point for the optics, 19 empty bands): 13 s on 4 vCPUs (AMD EPYC).", "Together these used 5.1 vCPU-minutes."]}}